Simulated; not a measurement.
{"formula": "Na3MoO3N", "space_group": "Pmn2_1", "property": "electronic permittivity and Born charges", "method": {"name": "HSE06 perturbation theory, with the ions held, on the structure from r²SCAN", "program": "dft", "known_error": "In our tests of HSE06 on 19 crystals without moments, the electronic permittivity was typically 2% from the measured one, and at worst 35% too low."}, "notes": ["The indices and the reflectance, at normal incidence, hold well below the gap and above the vibrations, and the polarisability is by Clausius and Mossotti's relation. A single permittivity is a mean over directions, and the single index and the reflectance follow from the mean electronic permittivity. The principal indices are listed lowest first, and the birefringence is their spread.", "Tensors have x along a and y in the plane of a and b, and a Born tensor is that of the atom at its site's listed position, with a row for each direction of the field. An element's sites are numbered in the structure's order.", "The structure's stability wasn't tested in HSE06.", "The remaining notes are on the crystal's structure and ground state.", "In a wide-gap oxide of Ti, V, Nb, Ta, Mo or W, the gap in r²SCAN is typically 0 to 15% below the measured edge of absorption, by our tests."], "structure": {"cell": {"a": 7.281, "b": 6.204, "c": 5.554}, "sites": [["Na", "2a", 0, 0.1697, 0], ["Na", "4b", 0.2433, 0.329, 0.4977], ["Mo", "2a", 0, 0.8282, 0.4869], ["O", "2a", 0, 0.1101, 0.585], ["O", "4b", 0.208, 0.6875, 0.5868], ["N", "2a", 0, 0.8251, 0.1758]], "relaxed_in": "r²SCAN", "starting_structure": "a measured one from the Crystallography Open Database"}, "values": {"electronic_permittivity": 2.65, "refractive_index": 1.63, "principal_refractive_indices": [1.584, 1.601, 1.697], "birefringence": 0.112, "reflectance_below_the_gap": 0.057, "electronic_polarisability_Å3_per_formula_unit": 10.6, "electronic_permittivity_tensor": [[2.56, 0, 0], [0, 2.51, 0], [0, 0, 2.88]], "born_charges_e": [{"site": "Na1", "mean": 1.1, "tensor": [[1.27, 0, 0], [0, 0.92, 0.02], [0, -0.2, 1.12]]}, {"site": "Na2", "mean": 1.08, "tensor": [[0.98, -0.12, -0.08], [0.08, 1.19, 0.01], [0.18, -0.11, 1.08]]}, {"site": "Mo", "mean": 3.18, "tensor": [[3.23, 0, 0], [0, 2.9, 0.02], [0, 0.07, 3.4]]}, {"site": "O1", "mean": -1.58, "tensor": [[-1.02, 0, 0], [0, -2.51, -0.59], [0, -0.89, -1.2]]}, {"site": "O2", "mean": -1.64, "tensor": [[-2.27, 0.79, -0.58], [0.62, -1.43, 0.3], [-0.83, 0.42, -1.21]]}, {"site": "N", "mean": -1.59, "tensor": [[-0.91, 0, 0], [0, -0.81, -0.02], [0, -0.04, -3.06]]}]}, "ground_state": {"method": "r²SCAN", "program": "dft", "energy_above_hull_meV_per_atom": 0, "magnetic_order": "none"}, "run_times": {"this_property": ["HSE06 single point (16 atoms, 12 k-points): 6 s on 16 vCPUs (AMD EPYC).", "HSE06 DFPT permittivity and Born charges with their ground state (16 atoms, 12 k-points, further k-points of its own for the field's response): 28 s on 16 vCPUs (AMD EPYC).", "Together these used 9.1 vCPU-minutes."]}}